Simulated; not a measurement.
{"formula": "Cu2Cr3GeS8", "space_group": "R-3m", "property": "band gap", "method": {"name": "HSE06, without phonons or spin–orbit coupling", "program": "dft", "known_error": "In our tests HSE06 left no gap in two magnets that are measured to have one of about 1 eV or more."}, "notes": ["The calculation keeps the crystal's symmetry, so it could miss a gap that needs orbitals or charges to order, or atoms to pair.", "The remaining notes are on the crystal's structure and ground state.", "Without a U, r²SCAN can turn an insulating sulfide or selenide with moments into a metal, as r²SCAN did GaV₄S₈ in our tests, though most such metals had no gap in HSE06 either.", "r²SCAN can give a metal moments that are too large, or that the real one lacks, and can choose the wrong order."], "values": {"band_gap_eV": 0.0}, "structure": {"cell": {"a": 6.971, "c": 17.23}, "sites": [["Cu", "6c", 0, 0, 0.3728], ["Cr", "9d", 0.5, 0, 0.5], ["Ge", "3a", 0, 0, 0], ["S", "6c", 0, 0, 0.2417], ["S", "18h", 0.1578, 0.8422, 0.0867]], "relaxed_in": "r²SCAN", "starting_structure": "a guess, made by putting other elements into another crystal's structure, and relaxing or resizing it with learned potentials"}, "ground_state": {"method": "r²SCAN", "program": "dft", "energy_above_hull_meV_per_atom": 0, "band_gap_eV": 0.0, "magnetic_order": "antiferromagnetic"}, "run_times": {"this_property": ["HSE06 single point with band energies, 2 runs (28 atoms, 32 k-points, bands at 2 k-points, spin-polarised): 3.6 to 3.9 min each on 32 vCPUs (AMD EPYC).", "PBEsol+U single point, 6 runs (28 atoms, 16 k-points, spin-polarised): 10 to 18 s each on 4 vCPUs (AMD EPYC), summing to 80 s.", "PBEsol+U search for the lowest filling of the orbitals (28 atoms, 16 k-points, spin-polarised, light settings): 9 s on 4 vCPUs (AMD EPYC).", "Together these used 4.1 vCPU-hours."]}}